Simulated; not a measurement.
{"formula": "LaZrCu", "space_group": "Cmcm", "property": "relaxed structure and formation energy", "method": {"name": "r²SCAN", "program": "dft", "known_error": "On alloys and other crystals with few anions or none in our tests, it missed measured formation enthalpies by 0.05 eV per atom and volumes by 1.5% on average. Its competing phases and elements may have used any of our builds. Put on one zero, their energies agreed within 0.13 meV per atom in nine of ten, but about one magnetic run in fifty ended in another state."}, "notes": ["A learned potential took the relaxation's first steps, and DFT finished it. No distortion of lower symmetry was looked for, except any that an order of spins or orbitals brings, so the crystal may be unstable against one.", "The hull is built from a list of measured and predicted phases of these elements, in the same method. Most of those were relaxed by a learned potential and then loosely by DFT, which in a few left the potential's cell as it was.", "In our tests the cohesive energies of 22 transition metals missed by 0.4 eV per atom on average, and a compound carries its elements' errors in proportion.", "The states at the Fermi level are averaged over about 0.1 eV.", "The formation energy is relative to double hcp La, ω-Zr (lower in r²SCAN than its usual form) and fcc Cu.", "Our list of phases has no other structure of this formula, so none was compared."], "values": {"formation_energy_eV_per_atom": -0.035, "energy_above_hull_meV_per_atom": 87, "cohesive_energy_eV_per_atom": 4.54, "band_gap_eV": 0.0, "states_at_fermi_level_per_eV_per_atom": 0.87, "unenhanced_sommerfeld_coefficient_mJ_per_K2_per_mol_of_atoms": 2.05, "density_g_per_cm3": 6.87, "volume_Å3_per_atom": 23.66, "magnetic_order": "none", "dimensions_of_bonding": 3, "is_polar": false, "nearest_neighbours_Å": {"Zr–Cu": 2.68, "La–Cu": 3.11}, "neighbours": {"La": "6 Cu (4 at 3.11 and 2 at 3.38 Å), 4 La (2 at 3.47 and 2 at 3.48 Å) and 4 Zr (2 at 3.59 and 2 at 3.60 Å)", "Zr": "2 Cu at 2.68 Å (81° apart), 6 Zr (4 at 3.12 and 2 at 3.47 Å) and 4 La (2 at 3.59 and 2 at 3.60 Å)", "Cu": "2 Zr at 2.68 Å (81° apart) and 6 La (4 at 3.11 and 2 at 3.38 Å)"}, "shortest_distances_of_other_pairs_Å": {"Cu–Cu": 3.47}, "lowest_mixture_of_other_formulas": [{"formula": "La2Cu", "space_group": "Pnma", "share_of_atoms": 0.5, "formation_energy_eV_per_atom": -0.115, "structure_is_by_analogy": true}, {"formula": "Zr2Cu", "space_group": "I4/mmm", "share_of_atoms": 0.5, "formation_energy_eV_per_atom": -0.128, "structure_is_from": "the Materials Project"}], "energy_above_that_mixture_meV_per_atom": 87}, "structure": {"cell": {"a": 3.468, "b": 16.193, "c": 5.056}, "sites": [["La", "4c", 0, 0.0738, 0.25], ["Zr", "4c", 0, 0.7685, 0.25], ["Cu", "4c", 0, 0.3948, 0.25]], "relaxed_in": "r²SCAN", "before_relaxation": {"source": "a calculated one from the Alexandria database", "space_group": "Cmcm", "cell": {"a": 3.449, "b": 16.226, "c": 5.093}, "sites": [["La", "4c", 0, 0.0753, 0.25], ["Zr", "4c", 0, 0.7651, 0.25], ["Cu", "4c", 0, 0.3955, 0.25]]}}, "notes_on_the_results": {"notes": ["No lower state came from starting with parallel or opposed spins."]}, "run_times": {"relaxation_and_ground_state": ["The learned potential PET-MAD, first guess at the structure, which DFT may not use (6 atoms): 14 s on 4 vCPUs (AMD EPYC).", "r²SCAN single point, 13 runs: from 13 s (6 atoms, 60 k-points, spin-polarised) to 72 s (12 atoms, 120 k-points, spin-polarised, light settings) on 4 vCPUs, summing to 5.5 min.", "r²SCAN single point, 4 runs (12 atoms, spin-polarised, light settings): from 9 s to 21 s (both of those: 144 k-points) on 16 vCPUs (AMD EPYC), summing to 61 s.", "r²SCAN relaxation (6 atoms, 288 k-points, 6 steps): 38 s on 4 vCPUs (Intel Xeon).", "r²SCAN single point with band energies (6 atoms, 336 k-points, bands at 281 k-points): 12 s on 16 vCPUs (AMD EPYC).", "Together these used 45 vCPU-minutes."]}}